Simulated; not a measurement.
{"step": "CH3C(C)CC(CH)CH2* → CH2C(C)CC(CH)CH2* + H*", "face": "Ru(10-15)", "about": "Part of a network of reactions for the thermal atomic layer deposition of Ru on itself. The slab was cut from the crystal at rev-vdW-DF2's lattice (a = 2.711, c = 4.276 Å), and is 7.2 Å thick, with its lowest 50% of atoms held. It has narrow (0001) terraces, between steps of both close-packed sorts. In rev-vdW-DF2's tests of this slab with Cl, CO and an adatom, a finer k-mesh than the energies' moved an energy of adsorption by up to 0.01 eV (0.6%), a wider cell (where the site was the same) by 0.01 eV (0.6%), and more held layers by 0.13 eV (7.0%), where the percentages are of those energies' mean size.", "method": "Plane-wave PAW DFT in our DFT code. rev-vdW-DF2 made the structures and vibrations, from starts that learned potentials proposed, and r²SCAN+rVV10, optB88-vdW and RPBE are single points on those structures. optB88-vdW is close kin to rev-vdW-DF2, so their agreement shows little, and RPBE has no dispersion, so it binds large fragments too weakly. A star marks what is adsorbed. Each fragment is alone in its cell on a clean face, where a film that grows is crowded and rough. Energies are electronic, with no zero-point energy unless they say so. The slab is Ru80, with its lowest 40 atoms held, in a cell of 1.35 nm² by 22.5 Å, with a dipole correction. Its k-mesh is 2×2 shifted for structures and 3×3 for energies, which are extrapolated from a Gaussian smearing of 0.2 eV. Each energy had a search for lower electronic states. rev-vdW-DF2's also tested for a magnet, and the other methods have spin only where it found one. Wavenumbers are with the slab held still, so by the reduced mass the stretch of a bond to one of its atoms is too low, by up to about half where that atom is much the lighter. Reactants and products are each at their lowest found, and apart, from runs that aren't among those timed here. Atoms count as bonded within 1.22 times the sum of their covalent radii plus 0.1 Å, and hollows of different stacking aren't told apart.", "search": "The learned potential PET-MAD began 18 scans and 40 guesses with the bonds half made, and refined the lowest, which it also tried at 24 other places. Another learned potential climbed from 32 copies of the lowest tops. DFT tried 3 of the lowest paths, and a lower one may exist. Moves between sites and conformers are taken to be faster than the step. One calculator jumped between all these structures, which is the likely cause of any warning on its trajectory's energy.", "known_errors": ["Against 15 barriers of small molecules on Ru, Rh, Ir and NiAl, derived from measurements (three are those of functionals that match molecular beams, one of them RPBE), the mean absolute error was 0.41 eV (46% of the mean size) in rev-vdW-DF2, 0.50 (55%) in r²SCAN+rVV10, 0.35 (39%) in optB88-vdW and 0.16 (18%) in RPBE. On average rev-vdW-DF2 put the 7 from the gas 0.56 eV (77%) too low, the 5 splittings on the surface 0.29 eV (31%) too low and the 3 recombinations 0.28 eV (22%) too high. In rev-vdW-DF2, 29 differences between them of over 0.2 eV (0.87 on average) were 58% off, and 86% had the right sign. So rev-vdW-DF2 missed our pass mark (0.2 eV and 25%, with differences under 50% off and 85% right in sign). RPBE met it. Trends between faces are barely tested. No measured case had a halogen, a precursor or a large ligand, or was on Mo or a silicide.", "A random 162 steps were searched again on PET-MAD alone, about three times as hard and from another seed. In rev-vdW-DF2 its top was over 0.1 eV lower (about 14% of a typical barrier) in 24, and that much higher in 11. Only 10 of the lower ones were converged saddles that lead to the products, and those were at most 0.5 eV lower.", "As a test of the program alone, VASP made r²SCAN+rVV10 single points on the same structures for 1099 steps of smaller fragments without spin. Its barriers differed from our DFT code's by a mean 0.004 eV (0.6% of their mean size), and by at most 0.03."], "outcome": "The top is a saddle that was converged on DFT's forces, with a negative curvature along its mode. DFT relaxations from its two sides gave the structures before and after it. Those could stop at 0.05 eV/Å, so either may be a shelf and no true minimum.", "top_above_the_reactants_eV": {"rev-vdW-DF2": 0.42, "r²SCAN+rVV10": 0.39, "optB88-vdW": 0.41, "RPBE": 0.66, "range": "0.27 eV, 57% of their mean size (0.03 eV without RPBE)"}, "reaction_energy_eV": {"rev-vdW-DF2": -0.38, "r²SCAN+rVV10": -0.49, "optB88-vdW": -0.41, "RPBE": -0.11, "range": "0.38 eV, 109% of their mean size (0.11 eV without RPBE)", "signs": "agree"}, "rates": {"about": "By transition-state theory, at kT/h over the highest in free energy of the top and the two sides, with no tunnelling, diffusion or count of equivalent paths. Where two fragments meet, a constant is per site, and is to be multiplied by both coverages. The adsorbate's atoms vibrate harmonically on a rigid slab, with imaginary modes and those under 50 cm⁻¹ raised to that, which understates the entropy of what is loosely bound.", "°C": [200, 300, 400], "forward": {"rev-vdW-DF2_zero_point_change_to_the_top_eV": -0.11, "rev-vdW-DF2_prefactor_over_the_top_at_300_°C_per_s": "2.4e+12", "log10_rate_constant_per_s": {"rev-vdW-DF2": [9.0, 9.6, 10.0], "r²SCAN+rVV10": [9.3, 9.9, 10.3], "optB88-vdW": [9.1, 9.7, 10.1], "RPBE": [6.4, 7.5, 8.2], "range": [2.9, 2.4, 2.1], "range_without_RPBE": [0.3, 0.3, 0.3]}}, "backward": {"rev-vdW-DF2_zero_point_change_to_the_top_eV": -0.01, "rev-vdW-DF2_prefactor_over_the_top_at_300_°C_per_s": "1.4e+13", "log10_rate_constant_per_s": {"rev-vdW-DF2": [4.6, 6.2, 7.2], "r²SCAN+rVV10": [3.8, 5.5, 6.7], "optB88-vdW": [4.4, 6.0, 7.1], "RPBE": [5.0, 6.4, 7.5], "range": [1.2, 0.9, 0.8], "range_without_RPBE": [0.8, 0.7, 0.5]}}}, "in_rev-vdW-DF2": {"apart": {"CH3C(C)CC(CH)CH2*": "C to 4 Ru; C to 1 Ru (×2); C to 2 Ru (×2); C to 3 Ru", "CH2C(C)CC(CH)CH2*": "C to 3 Ru; C to 1 Ru (×2); C to 2 Ru (×2)", "H*": "H to 2 Ru"}, "along_the_path": {"before": {"eV_against_the_top_on_the_structures_mesh": -0.33, "parting_C3–H6_Å": 1.1, "bonded": "C to 3 Ru; C to 2 Ru (×2); C to 1 Ru"}, "top": {"eV_against_the_top_on_the_structures_mesh": 0.0, "parting_C3–H6_Å": 1.53, "bonded": "C to 3 Ru; C to 1 Ru (×3); H to 1 Ru; C to 2 Ru (×2)"}, "after": {"eV_against_the_top_on_the_structures_mesh": -0.7, "parting_C3–H6_Å": 2.64, "bonded": "C to 3 Ru; C to 1 Ru (×2); H to 2 Ru; C to 2 Ru (×2)"}}, "at_the_top": {"bonds_to_the_slab_Å": {"C1–Ru(s)": [1.96, 1.97, 2.19], "C2–Ru(s)": [2.44], "C3–Ru(s)": [2.31], "H6–Ru(s)": [1.69], "C7–Ru(s)": [1.98, 2.28], "C9–Ru(s)": [2.06, 2.13], "C11–Ru(s)": [2.23]}, "own_bonds_Å": {"C1–C2": 1.44, "C2–C3": 1.45, "C2–C7": 1.48, "C7–C8": 1.45, "C8–C9": 1.47, "C8–C11": 1.45}, "bader_charge_e": -1.29, "bader_charges_e": {"C1": -0.49, "C2": -0.06, "C3": -0.07, "C7": -0.29, "C8": -0.02, "C9": -0.33, "C11": -0.16}, "work_function_eV": {"clean": 4.87, "with_it": 4.43}, "d_band_centre_of_the_bonded_atoms_when_clean_eV": -1.45, "largest_move_of_a_slab_atom_Å": 0.18, "wavenumbers_cm-1": "831i 120 175 223 251 263 315 326 345 389 398 451 493 530 577 602 639 679 732 837 887 897 933 995 1043 1087 1095 1200 1228 1280 1339 1398 1406 1817 2955 2986 2996 3061 3075", "structure_Å": "C1 0.00 0.00 -0.03; C2 0.92 0.42 0.99; C3 1.62 -0.42 1.94; H4 1.08 -1.33 2.21; H5 2.07 0.10 2.78; H6 2.93 -1.14 1.61; C7 1.00 1.87 0.76; C8 0.01 2.91 0.95; C9 0.44 4.28 0.67; H10 -0.04 5.04 1.31; C11 -1.34 2.67 1.42; H12 -1.79 3.52 1.96; H13 -1.54 1.70 1.89; Ru(s) 0.31 1.69 -1.40; Ru(s) 0.62 -1.12 -1.52; Ru(s) -1.87 0.04 -0.65; Ru(s) 2.80 -0.76 -0.03; Ru(s) 2.74 1.99 -0.17; Ru(s) -0.01 4.38 -1.40; Ru(s) 2.29 4.63 -0.15; Ru(s) -2.09 2.77 -0.67"}}, "run_times": ["a search for a fragment's poses with the learned potential PET-MAD (93 atoms): 638 s on 16 vCPUs (AMD EPYC).", "a search for a step's saddles with the learned potential PET-MAD (93 atoms): 1,106 s on 16 vCPUs (AMD EPYC).", "rev-vdW-DF2 search for a saddle and its ends in our DFT code, with the learned potential PET-MAD choosing the steps, 2 runs (93 atoms): 523 to 1,154 s each on 16 vCPUs (AMD EPYC).", "rev-vdW-DF2 relaxation of a slab in our DFT code (80 atoms): 45 s on 16 vCPUs (AMD EPYC).", "rev-vdW-DF2 single point on a slab in our DFT code, with a search for lower electronic states, 3 runs (80 to 93 atoms): 29 to 558 s each on 16 vCPUs (AMD EPYC).", "r²SCAN+rVV10 single point on a slab in our DFT code, with a search for lower electronic states, 2 runs (80 to 93 atoms): 156 to 475 s each on 16 vCPUs (AMD EPYC, Intel Xeon).", "optB88-vdW single point on a slab in our DFT code, with a search for lower electronic states, 2 runs (80 to 93 atoms): 54 to 75 s each on 16 vCPUs (AMD EPYC).", "RPBE single point on a slab in our DFT code, with a search for lower electronic states, 2 runs (80 to 93 atoms): 37 to 75 s each on 16 vCPUs (AMD EPYC, Intel Xeon).", "searches for saddles and their ends with a learned potential, and not DFT (93 atoms): 29 s on one shared H100.", "rev-vdW-DF2 force constants of an adsorbate by finite differences in our DFT code, 3 runs (93 atoms): 1,088 to 2,453 s each on 16 vCPUs (Intel Xeon)."]}